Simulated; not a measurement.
{"formula": "ZnIn2Se4", "space_group": "Fd-3m", "property": "effective masses", "method": {"name": "r²SCAN+rVV10 without spin–orbit coupling or phonons, as the bare bands' conductivity masses, averaged over each edge's carriers at 300 K", "program": "The DFT code and BoltzTraP2 26.3.1", "known_error": "In our tests against HSE06 with spin–orbit coupling, r²SCAN's mean masses were 8% off for the electrons of 12 semiconductors and 13% off for the holes of nine, which were mostly too light."}, "notes": ["The distance to the next band is the least at one k-point, among the states within 0.1 eV of the edge.", "Spin–orbit coupling on its heavy atoms can change the masses markedly.", "Coordinates of k are in the reciprocal axes of the conventional cell."], "caution": "The crystal's structure or ground state is in some doubt; see the notes after the results.", "values": {"electron_mass_mₑ": 0.083, "electron_density_of_states_mass_mₑ": 0.078, "effective_density_of_conduction_states_at_300_K_per_cm3": 5.5e+17, "conduction_bottom_at": "Γ", "distance_to_the_next_conduction_band_eV": 0.51, "hole_mass_mₑ": 1.1, "hole_density_of_states_mass_mₑ": 7.3, "effective_density_of_valence_states_at_300_K_per_cm3": 5e+20, "valence_top_at": "near k = (0.55, 0.55, 0)", "distance_to_the_next_valence_band_eV": 0.0}, "structure": {"origin_choice": 2, "cell": {"a": 11.119}, "sites": [["Zn", "8a", 0.125, 0.125, 0.125], ["In", "16d", 0.5, 0.5, 0.5], ["Se", "32e", 0.2539, 0.2539, 0.2539]], "relaxed_in": "r²SCAN+rVV10", "starting_structure": "a calculated one from the Alexandria database"}, "ground_state": {"method": "r²SCAN+rVV10", "program": "dft", "energy_above_hull_meV_per_atom": 27, "magnetic_order": "none"}, "notes_on_the_results": {"notes": ["The remaining notes are on the crystal's structure and ground state.", "The crystal lies 27 meV per atom above another structure of this formula, a measured one (COD 1537376) in space group I-4.", "At its size, the gap in r²SCAN+rVV10 is typically 20 to 40% too narrow, by our tests, and can be under half the real one."]}, "run_times": {"this_property": ["r²SCAN+rVV10 single point with band energies, 2 runs (14 atoms, 4×4×4 k-mesh): 15 s (bands at 1 k-point) and 17 s (bands at 16 k-points) on 4 vCPUs (Intel Xeon).", "r²SCAN+rVV10 single point with band energies, 5 runs (14 atoms, 4×4×4 k-mesh): from 14 s (bands at 92 k-points) to 39 s (bands at 320 k-points) on 16 vCPUs, summing to 1.9 min.", "BoltzTraP2, band interpolation and Boltzmann transport (14 atoms, 9 bands, 495 irreducible k-points): 10 s on 4 vCPUs (Intel Xeon).", "Together these used 33 vCPU-minutes."]}}